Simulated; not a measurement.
{"formula": "Zr", "space_group": "P6_3/mmc", "property": "a calculation that gave no result", "of": {"calculation": "a search for hops corrected by DFT", "settings": {"ion": "Zr", "by": "interstitial", "directions": 1}}, "method": {"name": "a search for hops corrected by DFT, for the crystal as relaxed in r²SCAN", "program": "UPET 0.3.1, and the DFT code"}, "structure": {"cell": {"a": 3.246, "c": 5.153}, "sites": [["Zr", "2c", "1/3", "2/3", 0.25]], "relaxed_in": "r²SCAN", "starting_structure": "a measured one from the Crystallography Open Database"}, "ground_state": {"method": "r²SCAN", "program": "dft", "energy_above_hull_meV_per_atom": 12, "magnetic_order": "none"}, "notes_on_the_results": {"notes": ["No barrier is given for interstitial Zr, since DFT didn't settle the saddle in 10 steps from the learned potential's structure. The search ran in the learned potential PET-MAD, in a supercell of 48 atoms that repeats every 10.3 Å, with the crystal's lattice held. The interstitial is neutral, since the crystal is a metal. As the potential relaxes it in this supercell, without DFT, the interstitial can rest in several forms. Form A is at (0.00, 0.00, 0.25), with 3 Zr at 2.52 Å. Form B, which is 0.53 eV higher, is a pair of Zr atoms 2.46 Å apart that share one Zr site. Energies are counted from the interstitial's lowest form, and the potential's values, in the same supercell, are in brackets. Those, and the lengths of the hops, come from structures that the potential relaxed and DFT didn't. The interstitial's hop calculated in r²SCAN is one from form A to form A, in which 2 atoms move together, by 1.89 and 1.86 Å, with its saddle at 1.02 eV (0.30). DFT's steps broke off before they had settled the saddle at 1.02 eV, so that energy is only the last step's, and is no result. The potential's own energies, on structures that it relaxed and DFT didn't, give 0.30 eV in this supercell. Taken as they stand, DFT's give a path in the ab plane at 1.02 eV. That figure comes from a run that broke down, so it is no result. In the supercell the potential has 0.30 eV for the saddle that limits its own easiest path, and on the same structures, with no atom moved, a second potential, PET-OMat, has 0.38 eV.", "The remaining notes are on the crystal's structure and ground state.", "r²SCAN puts another form of this element lower, and its energy above the hull is measured from that."]}, "run_times": {"this_calculation": ["The learned potential PET-MAD, relaxations and nudged elastic bands for an interstitial's hops (49 atoms, at least 5 paths, minima and saddles relaxed again with 289 atoms): 9.6 min on 16 vCPUs (AMD EPYC).", "The learned potential PET-MAD, finite-difference Hessian to precondition DFT's steps, 2 runs (49 atoms): 41 to 44 s each on 4 vCPUs (AMD EPYC).", "r²SCAN single point, 13 runs (49 atoms, 4×4×4 k-mesh): 88 s to 7.0 min each on 16 vCPUs, summing to 45 min.", "Together these used 15 vCPU-hours."]}}